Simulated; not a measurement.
{"formula": "W2N3", "space_group": "P6_3/mmc", "property": "relaxed structure and formation energy", "method": {"name": "r²SCAN+rVV10", "program": "our DFT code", "known_error": "On layered crystals in our tests, it missed measured formation enthalpies by 0.08 eV per atom and volumes by 1.9% on average. Its competing phases and elements may have used any of our builds. Put on one zero, their energies agreed within 0.13 meV per atom in nine of ten, but about one magnetic run in fifty ended in another state."}, "notes": ["A learned potential took the relaxation's first steps, and DFT finished it. No distortion of lower symmetry was looked for, except any that an order of spins or orbitals brings, so the crystal may be unstable against one.", "The values with spin–orbit coupling rest on a further run, with no atom moved. All the others leave it out. In our tests on six compounds, our DFT code and VASP differed by 0.01 eV per atom on average in the coupling's effect on the formation energy.", "The hull is built from a list of measured and predicted phases of these elements, in the same method. Most of those were relaxed by a learned potential and then loosely by DFT, which in a few left the potential's cell as it was.", "In our tests the cohesive energies of 22 transition metals missed by 0.4 eV per atom on average, and a compound carries its elements' errors in proportion.", "The states at the Fermi level are averaged over about 0.1 eV.", "A label such as N1 counts that element's sites, in the structure's order.", "The formation energy is relative to bcc W and N₂ molecules.", "A real form can lie above another if it is made at high pressure or temperature. DFT can also misrank two forms, as r²SCAN puts rutile above anatase, and hcp Co above bcc."], "structure": {"cell": {"a": 2.889, "c": 15.406}, "sites": [["W", "4f", "1/3", "2/3", 0.6553], ["N", "2c", "1/3", "2/3", 0.25], ["N", "4f", "1/3", "2/3", 0.0833]], "relaxed_in": "r²SCAN+rVV10", "before_relaxation": {"source": "a calculated one from the Materials Project", "space_group": "P6_3/mmc", "cell": {"a": 2.919, "c": 15.835}, "sites": [["W", "4f", "1/3", "2/3", 0.6572], ["N", "2c", "1/3", "2/3", 0.25], ["N", "4f", "1/3", "2/3", 0.0865]]}}, "values": {"formation_energy_eV_per_atom": -0.24, "energy_above_hull_meV_per_atom": 380, "cohesive_energy_eV_per_atom": 6.48, "band_gap_eV": 0.0, "states_at_fermi_level_per_eV_per_atom": 0.37, "unenhanced_sommerfeld_coefficient_mJ_per_K2_per_mol_of_atoms": 0.87, "density_g_per_cm3": 12.22, "volume_Å3_per_atom": 11.13, "magnetic_order": "none", "formation_energy_with_spin_orbit_eV_per_atom": -0.216, "band_gap_with_spin_orbit_eV": 0.0, "states_at_fermi_level_with_spin_orbit_per_eV_per_atom": 0.37, "dimensions_of_bonding": 2, "is_polar": false, "nearest_neighbours_Å": {"W–N": 2.0}, "neighbours": {"W": "6 N (3 at 2.00 and 3 at 2.22 Å) and 7 W (6 at 2.89 and 1 at 2.92 Å) [WN₆ trigonal prism]", "N1": "6 W at 2.22 Å", "N2": "3 W at 2.00 Å"}, "lowest_mixture_of_other_formulas": [{"formula": "W5N6", "space_group": "P6_3/mcm", "share_of_atoms": 0.55, "formation_energy_eV_per_atom": -0.576, "structure_is_from": "OQMD"}, {"formula": "WN2", "space_group": "P6_3/mmc", "share_of_atoms": 0.45, "formation_energy_eV_per_atom": -0.442, "structure_is_from": "the Materials Project"}], "energy_above_that_mixture_meV_per_atom": 276}, "notes_on_the_results": {"notes": ["Through its 6 N, W shares a face with 1 W, edges with 6 W, and corners with 6 W (W–N–W 136°).", "The strongest bonds, judged by their lengths, form layers, and the shortest contact between those is N–N at 3.06 Å.", "The crystal lies 380 meV per atom above another structure of this formula, one from the Materials Project in space group Cm. That structure has a formation energy of −0.620 eV per atom and 10.8 Å³ per atom, and is listed with 10 atoms in its primitive cell. On its own mesh of k-points, that structure's gap is zero in r²SCAN+rVV10.", "The relaxed crystal is itself among the listed phases, one from the Materials Project, and the Materials Project or the COD lists a sample in its space group.", "No lower state came from starting with parallel or opposed spins."]}, "run_times": {"relaxation_and_ground_state": ["Our DFT code, r²SCAN+rVV10 single point, 10 runs: from 5 s (10 atoms, 128 k-points, spin-polarised) to 31 s (20 atoms, 216 k-points, spin-polarised, light settings) on 4 vCPUs, summing to 2.5 min.", "Our DFT code, r²SCAN+rVV10 relaxation, 3 runs (10 atoms): from 6 s (507 k-points, 2 steps) to 22 s (1,156 k-points, 5 steps) on 4 vCPUs (Intel Xeon 6975P-C), summing to 47 s.", "Our DFT code, r²SCAN+rVV10 single point with band energies (10 atoms, 588 k-points, bands at 192 k-points): 17 s on 4 vCPUs (Intel Xeon 6975P-C).", "Our DFT code, r²SCAN+rVV10 single point with density of states (10 atoms, 200 k-points, 1,600-point k-mesh for the density of states): 11 s on 4 vCPUs (Intel Xeon 6975P-C).", "Our DFT code, r²SCAN+rVV10+SOC single point with density of states (10 atoms, 200 k-points, 1,600-point k-mesh for the density of states): 3 s on one H100 GPU.", "Together these used 15 vCPU-minutes and 3 s of an H100."]}}